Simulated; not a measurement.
{"material": "CuBe", "structure_type": "space group Pm-3m", "space_group": "Pm-3m (221)", "method": "Plane-wave PAW DFT, on a perfect, fully ordered crystal. r²SCAN, PBEsol and RPBE each relaxed it at 0 K within its space group, and searched its primitive cell for a lower electronic or magnetic state. Each keeps its own lattice. The main method is r²SCAN, whose lattice and moments any further method takes, with no such search. Spin–orbit coupling is left out unless it's named. The linearised Boltzmann equation was solved with harmonic phonons and their couplings from density-functional perturbation theory. It leaves out thermal expansion, anharmonicity, defects, and scattering by other electrons or by spins. A mean resistivity is that of the mean conductivity. A mean free path is the Fermi surface's ρλ over the resistivity, unless it's weighted by the current.", "lab_check": "This method missed its lab check. At room temperature the main method differed from the measured phonon-limited resistivities of 10 compounds by a factor of 1.6 on average (7 too low). Studies of one compound can differ by 70%. It differed from 16 less certain values, most of which include defects' resistance, by a factor of 1.9 on average (15 too low).", "conventional_cell_by_method": {"r²SCAN": {"a_A": 2.6728}, "PBEsol": {"a_A": 2.6633}, "RPBE": {"a_A": 2.7197}}, "primitive_cell_in_r²SCAN": {"vectors_A": [[2.6728, 0.0, 0.0], [0.0, 2.6728, 0.0], [0.0, 0.0, 2.6728]], "fractional_sites": [["Cu", 0.0, 0.0, 0.0], ["Be", 0.5, 0.5, 0.5]]}, "by_method": {"r²SCAN": {"resistivity_uohm_cm": {"295 K": 3.84, "373 K": 5.17, "673 K": 10.1}, "at_295_K": {"mean_free_path_nm": 16.5, "current_weighted_mean_free_path_nm": 17.2}, "on_the_0_K_Fermi_surface": {"electron_phonon_coupling": 0.326, "transport_coupling": 0.366, "log_mean_phonon_meV": 29.2, "squared_plasma_energy_eV2": 94.6}}, "PBEsol": {"resistivity_uohm_cm": {"295 K": 3.99, "373 K": 5.36, "673 K": 10.4}, "at_295_K": {"mean_free_path_nm": 15.8, "current_weighted_mean_free_path_nm": 16.5}, "on_the_0_K_Fermi_surface": {"electron_phonon_coupling": 0.323, "transport_coupling": 0.362, "log_mean_phonon_meV": 28.8, "squared_plasma_energy_eV2": 90.4}}, "RPBE": {"resistivity_uohm_cm": {"295 K": 4.4, "373 K": 5.89, "673 K": 11.3}, "at_295_K": {"mean_free_path_nm": 14.9, "current_weighted_mean_free_path_nm": 15.4}, "on_the_0_K_Fermi_surface": {"electron_phonon_coupling": 0.341, "transport_coupling": 0.374, "log_mean_phonon_meV": 27.4, "squared_plasma_energy_eV2": 86.1}}}, "mean_resistivity_at_295_K": {"range_across_methods_as_percent_of_their_mean": 14.0, "over_copper's_in_the_same_functional": {"r²SCAN": 2.32, "PBEsol": 2.46, "RPBE": 2.36}}, "convergence_in_r²SCAN_at_295_K": {"meshes": {"electrons": [20, 20, 20], "phonons": [5, 5, 5], "scattering": [20, 20, 20]}, "compared_with": {"electrons": [35, 35, 35], "phonons": [7, 7, 7], "scattering": [28, 28, 28]}, "largest_change_of_the_resistivity_along_an_axis_percent": 0.2}, "run_times": ["r²SCAN relaxation of the crystal, with a search for lower electronic states, in the DFT code (2 atoms): 15 s on 32 vCPUs (Intel Xeon).", "PBEsol relaxation of the crystal, with a search for lower electronic states, in the DFT code (2 atoms): 10 s on 32 vCPUs (AMD EPYC).", "RPBE relaxation of the crystal, with a search for lower electronic states, in the DFT code (2 atoms): 22 s on 32 vCPUs (AMD EPYC).", "r²SCAN phonons and phonon-limited resistivity, in the DFT code, 3 runs (2 atoms): 31 to 57 s each on one H100.", "PBEsol phonons and phonon-limited resistivity, in the DFT code, 2 runs (2 atoms): 28 to 30 s each on one H100.", "RPBE phonons and phonon-limited resistivity, in the DFT code, 2 runs (2 atoms): 27 to 35 s each on one H100."]}